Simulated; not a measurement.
{"formula": "Ca2PuO5", "space_group": "C2/c", "property": "relaxed structure and formation energy", "method": {"name": "r²SCAN", "program": "dft", "known_error": "On compounds of Pa to Cm in our tests, with or without rVV10, it missed over 50 measured formation enthalpies by 0.07 to 0.08 eV per atom and 147 volumes by 2.2% on average."}, "notes": ["A learned potential took the relaxation's first steps, and DFT finished it. No distortion of lower symmetry was looked for, except any that an order of spins or orbitals brings, so the crystal may be unstable against one.", "The values with spin–orbit coupling rest on a further run, with no atom moved and the spins started along c. All the others leave it out. With Pa to Cm we haven't tested the coupling's effect on the formation energy against measurement, and it can differ much between functionals and between programs.", "The hull is built from a list of measured and predicted phases of these elements, in the same method. Most of those were relaxed by a learned potential and then loosely by DFT, which in a few left the potential's cell as it was.", "In our tests the cohesive energies of Th to Cm missed by up to 1 eV per atom.", "The density takes Pu's mass number as 244.", "A label such as O1 counts that element's sites, in the structure's order.", "The formation energy is relative to fcc Ca, distorted δ-Pu (not its usual form, antiferromagnetic in r²SCAN, unlike the real metal) and O₂ molecules.", "A partly filled 5f shell has several states in r²SCAN, and a calculation can end in one that is up to 0.1 eV per atom above the lowest, with another gap and another ranking of the magnetic orders.", "The moments on plutonium are the spins alone, without the orbital moment, which opposes the spin and is usually as large or larger. The real moments on plutonium, and their order, may be quite different, or they may vanish.", "Plutonium has no stable isotope, so this crystal is radioactive.", "Its gap is called direct or indirect in the zone of the magnetic cell, which is twice as large as the crystal's primitive cell and folds its bands. r²SCAN puts the filled 5f levels of plutonium too high and the empty ones too low, so the real gap may be much wider than r²SCAN's, as it was by 1.5 to 2 eV in our tests of three dioxides.", "With spin–orbit coupling a gap in r²SCAN is usually too narrow, so it needn't be nearer the real one than the gap without.", "r²SCAN can choose the wrong magnetic order, or give one to a crystal that really has none."], "caution": "Some of these results are doubtful; see the notes after them.", "structure": {"cell": {"a": 11.896, "b": 5.602, "c": 7.928, "beta": 114.94}, "sites": [["Ca", "8f", 0.1368, 0.4985, 0.257], ["Pu", "4a", 0, 0, 0], ["O", "4e", 0, 0.1886, 0.25], ["O", "8f", 0.0705, 0.3084, 0.9597], ["O", "8f", 0.1664, 0.1406, 0.6441]], "relaxed_in": "r²SCAN", "before_relaxation": {"source": "a calculated one from the Alexandria database", "space_group": "C2/c", "cell": {"a": 11.993, "b": 5.625, "c": 7.969, "beta": 114.15}, "sites": [["Ca", "8f", 0.138, 0.4988, 0.2563], ["Pu", "4a", 0, 0, 0], ["O", "4e", 0, 0.1817, 0.25], ["O", "8f", 0.0721, 0.3083, 0.9606], ["O", "8f", 0.1667, 0.1399, 0.6422]]}}, "values": {"formation_energy_eV_per_atom": -3.073, "energy_above_hull_meV_per_atom": 21, "cohesive_energy_eV_per_atom": 5.77, "band_gap_eV": 1.12, "gap_is_direct": false, "least_direct_gap_eV": 1.13, "density_g_per_cm3": 5.6, "volume_Å3_per_atom": 14.97, "magnetic_order": "antiferromagnetic", "kind_of_order_is_decided_in_this_method": true, "net_moment_μB_per_formula_unit": 0.0, "formation_energy_with_spin_orbit_eV_per_atom": -3.136, "band_gap_with_spin_orbit_eV": 0.93, "dimensions_of_bonding": 3, "is_polar": false, "nearest_neighbours_Å": {"Pu–O": 1.98, "Ca–O": 2.27}, "neighbours": {"Ca": "6 O at 2.27 to 2.57 Å", "Pu": "6 O (2 at 1.98, 2 at 2.00 and 2 at 2.25 Å) [PuO₆ octahedron, uneven bonds, angles 84 to 96°]", "O1": "2 Pu at 2.25 Å and 2 Ca at 2.36 Å", "O2": "1 Pu at 2.00 Å and 3 Ca (1 at 2.33, 1 at 2.40 and 1 at 2.57 Å)", "O3": "1 Pu at 1.98 Å and 2 Ca at 2.27 and 2.30 Å"}, "shortest_distances_of_other_pairs_Å": {"Ca–Ca": 3.21, "Ca–Pu": 3.44, "Pu–Pu": 3.96}, "lowest_mixture_of_other_formulas": [{"formula": "Ca3PuO6", "space_group": "R-3", "share_of_atoms": 0.625, "formation_energy_eV_per_atom": -3.146, "structure_is_by_analogy": true}, {"formula": "Ca2Pu2O7", "space_group": "P-1", "share_of_atoms": 0.344, "formation_energy_eV_per_atom": -3.253, "structure_is_by_analogy": true}, {"formula": "O2", "space_group": "C2/m", "share_of_atoms": 0.031, "formation_energy_eV_per_atom": -0.028, "structure_is_from": "the Materials Project"}], "energy_above_that_mixture_meV_per_atom": 13}, "notes_on_the_results": {"notes": ["Through its 6 O, Ca shares a face with 1 Ca, edges with 1 Ca and 2 Pu, and corners with 4 Ca (Ca–O–Ca 114 to 118°) and 3 Pu. Through its 6 O, Pu shares edges with 4 Ca, and corners with 6 Ca and 2 Pu (Pu–O–Pu 124°).", "The crystal lies 21 meV per atom above another structure of this formula, one built by analogy in space group P2_1/c. That structure has a formation energy of −3.094 eV per atom and 14.3 Å³ per atom, and is listed with 32 atoms in its primitive cell. On its own mesh of k-points, that structure's gap is 0.9 eV in r²SCAN (a full calculation may find another magnetic order, and a gap that differs by about 1 eV).", "Its band edges weren't searched for again with spin–orbit coupling, so its gap with that may be too wide."]}, "run_times": {"relaxation_and_ground_state": ["The learned potential PET-OMat, first guess at the structure, which DFT may not use (16 atoms): 11 s on 4 vCPUs (Intel Xeon).", "r²SCAN single point, 3 runs (16 atoms): from 12 s (60 k-points, light settings) to 1.8 min (45 k-points, spin-polarised) on 4 vCPUs (Intel Xeon), summing to 2.7 min.", "r²SCAN single point, 22 runs (spin-polarised): from 11 s (16 atoms, 100 k-points, light settings) to 3.5 min (32 atoms, 50 k-points, light settings) on 16 vCPUs, summing to 26 min.", "r²SCAN relaxation (16 atoms, 72 k-points, spin-polarised, 7 steps): 92 s on 16 vCPUs (Intel Xeon).", "r²SCAN single point with band energies, 3 runs (32 atoms, spin-polarised): from 43 s (18 k-points, bands at 14 k-points) to 2.6 min (96 k-points, bands at 27 k-points) on 16 vCPUs (Intel Xeon), summing to 5.7 min.", "r²SCAN+SOC single point with band energies (32 atoms, 18 k-points, bands at 14 k-points): 7.9 min on 16 vCPUs (Intel Xeon).", "Together these used 11 vCPU-hours."]}}